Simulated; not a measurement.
{"formula": "K2TlUBr8", "space_group": "P2/m", "property": "relaxed structure and formation energy", "method": {"name": "r²SCAN+U (U = 1 eV on uranium)", "program": "dft", "known_error": "On oxides and halides of Ce and uranium in our tests, it missed measured formation enthalpies by 0.04 eV per atom on average."}, "notes": ["A learned potential took the relaxation's first steps, and DFT finished it. No distortion of lower symmetry was looked for, except any that an order of spins or orbitals brings, so the crystal may be unstable against one.", "The values with spin–orbit coupling rest on a further run, with no atom moved and the spins started along c. All the others leave it out.", "The hull is built from a list of measured and predicted phases of these elements, in the same method. Most of those were relaxed by a learned potential and then loosely by DFT, which in a few left the potential's cell as it was.", "The energies of the metals with a U, and of O₂, F₂ and Cl₂, each have a shift that is fitted to measured formation enthalpies.", "A label such as Br1 counts that element's sites, in the structure's order.", "The formation energy is relative to bcc K, hcp Tl, uranium's fitted energy and solid Br₂.", "Our list of phases has no other structure of this formula, so none was compared.", "The moments on uranium are the spins alone, without the orbital moment, which opposes the spin and is usually as large or larger. The real moments on uranium, and their order, may be quite different, or they may vanish.", "Uranium has no stable isotope, so this crystal is radioactive.", "Its gap is called direct or indirect in the zone of the magnetic cell, which is twice as large as the crystal's primitive cell and folds its bands.", "The formation energy isn't corrected for spin–orbit coupling.", "In our tests on UO₂, CeO₂ and CeF₃, the gap in r²SCAN+U was about 1 to 3 eV too narrow (against the measured gaps in Chen and Kaltsoyannis, J. Phys. Chem. C 126, 11426, 2022; Lukens et al., Chemical Science, 2023; and Itoh et al., Journal of Luminescence, 2009).", "r²SCAN+U can choose the wrong magnetic order, or give one to a crystal that really has none."], "caution": "Some of these results are doubtful; see the notes after them.", "values": {"formation_energy_eV_per_atom": -1.477, "energy_above_hull_meV_per_atom": 89, "band_gap_eV": 0.37, "gap_is_direct": false, "least_direct_gap_eV": 0.55, "density_g_per_cm3": 4.08, "volume_Å3_per_atom": 39.31, "magnetic_order": "antiferromagnetic", "kind_of_order_is_decided_in_this_method": true, "net_moment_μB_per_formula_unit": 0.0, "band_gap_with_spin_orbit_eV": 0.35, "dimensions_of_bonding": 3, "is_polar": false, "nearest_neighbours_Å": {"U–Br": 2.76, "Tl–Br": 2.79, "K–Br": 3.21}, "neighbours": {"K": "6 Br (2 at 3.21, 2 at 3.24 and 2 at 3.37 Å) [KBr₆ octahedron, angles 80 to 98°]", "Tl": "6 Br (2 at 2.79 and 4 at 3.25 Å, the nearest two 180° apart)", "U": "6 Br (2 at 2.76 and 4 at 2.82 Å) [UBr₆ octahedron, angles 85 to 95°]", "Br1": "1 Tl at 2.79 Å and 2 K at 3.21 Å", "Br2": "1 U at 2.76 Å and 2 K at 3.24 Å", "Br3": "1 U at 2.82 Å, 1 Tl at 3.25 Å and 1 K at 3.37 Å"}, "lowest_mixture_of_other_formulas": [{"formula": "K2UBr6", "space_group": "P2_1/c", "share_of_atoms": 0.562, "formation_energy_eV_per_atom": -1.836, "structure_is_from": "Alexandria"}, {"formula": "KTlBr4", "space_group": "Pnna", "share_of_atoms": 0.25, "formation_energy_eV_per_atom": -1.097, "structure_is_from": "the Materials Project"}, {"formula": "Tl2UBr6", "space_group": "P2_1/c", "share_of_atoms": 0.188, "formation_energy_eV_per_atom": -1.382, "structure_is_from": "Alexandria"}], "energy_above_that_mixture_meV_per_atom": 89}, "structure": {"cell": {"a": 7.128, "b": 9.417, "c": 7.043, "beta": 93.85}, "sites": [["K", "2i", 0, 0.2515, 0], ["Tl", "1g", 0.5, 0, 0.5], ["U", "1h", 0.5, 0.5, 0.5], ["Br", "2m", 0.2691, 0, 0.1636], ["Br", "2n", 0.2828, 0.5, 0.16], ["Br", "4o", 0.2746, 0.2798, 0.6313]], "relaxed_in": "r²SCAN+U (U = 1 eV on uranium)", "before_relaxation": {"source": "a calculated one from the Alexandria database", "space_group": "P2/m", "cell": {"a": 7.037, "b": 9.948, "c": 7.613, "beta": 92.21}, "sites": [["K", "2i", 0, 0.2403, 0], ["Tl", "1g", 0.5, 0, 0.5], ["U", "1h", 0.5, 0.5, 0.5], ["Br", "2m", 0.2108, 0, 0.1898], ["Br", "2n", 0.2734, 0.5, 0.2002], ["Br", "4o", 0.2814, 0.3053, 0.6369]]}}, "notes_on_the_results": {"notes": ["The crystal's relaxation moved far from the starting structure.", "Through its 6 Br, Tl shares edges with 2 U. Through its 6 Br, U shares edges with 2 Tl. That count leaves out K.", "Occupations of the f shells' natural orbitals, out of 1 for each spin, with U = 1 eV on uranium: U, majority 1.00, 0.99, 0.17, 0.13, 0.08, 0.05, 0.02 and minority 0.09 × 2, 0.08, 0.04, 0.03 × 2, 0.00. These 5f orbitals are found without spin–orbit coupling, which would mix them, so the real states are combinations of them.", "The electrons with a U may settle in several states, and this is the lowest that a search found in this cell.", "Spin–orbit coupling changes the gap by at most a third, and on average narrows the direct gaps by under a third of the least one, so the bands are taken not to be inverted by it. Its band edges with spin–orbit coupling were looked for only at likely k-points, since a full search ended in a higher state. So its gap with that may be too wide."]}, "run_times": {"relaxation_and_ground_state": ["The learned potential PET-OMat, first guess at the structure, which DFT may not use (12 atoms): 8 s on 4 vCPUs (Intel Xeon).", "r²SCAN+U single point, 6 runs: from 10 s (12 atoms, 36 k-points, light settings) to 88 s (12 atoms, 36 k-points, spin-polarised, light settings) on 4 vCPUs, summing to 5.9 min.", "r²SCAN+U single point, 18 runs (spin-polarised): from 18 s (12 atoms, 72 k-points, light settings) to 3.2 min (12 atoms, 96 k-points) on 16 vCPUs, summing to 25 min.", "r²SCAN+U search for the lowest filling of the orbitals, 2 runs (4 k-points, spin-polarised, light settings): 92 s (24 atoms) and 3.8 min (12 atoms) on 4 vCPUs.", "r²SCAN+U relaxation, 5 runs (spin-polarised): from 3.4 min (12 atoms, 84 k-points, 2 steps) to 8.4 min (12 atoms, 36 k-points, 21 steps) on 16 vCPUs, summing to 26 min.", "r²SCAN+U relaxation, with its SCF unconverged (12 atoms, 36 k-points, spin-polarised): 87 s on 16 vCPUs (Intel Xeon).", "r²SCAN+U single point with band energies, 3 runs (24 atoms, spin-polarised): from 33 s (18 k-points, bands at 14 k-points) to 97 s (48 k-points, bands at 63 k-points) on 16 vCPUs (AMD EPYC), summing to 3.2 min.", "r²SCAN+U+SOC single point with band energies (24 atoms, 18 k-points, bands at 14 k-points): 12 min on 16 vCPUs (Intel Xeon).", "r²SCAN+U+SOC single point with band energies (24 atoms, 18 k-points, with a search for the band edges over many further k-points): 90 min on 32 vCPUs (Intel Xeon).", "Together these used 67 vCPU-hours."]}}